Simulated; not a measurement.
{"formula": "FeVO4", "space_group": "Cmcm", "property": "surface energy and band edges", "of": {"face": "(0 0 1)", "termination": "half a plane of Fe, with O at 0.21 Å beneath it as cut"}, "method": {"name": "r²SCAN+U (U = 2.5 eV on Fe and 1 eV on V) on a slab", "program": "dft", "known_error": "Magnets with a gap are untested, and on ten faces of other crystals ionisation energies were on average 0.8 eV too low in r²SCAN and 0.4 eV off in HSE06, and up to 1.7 and 1.1 too low. No slab in those tests had a U."}, "notes": ["The slab was started in the crystal's magnetic order, and no other was tried at the face.", "The moments are sizes, for each element's outermost atoms, however deep those lie. Each is within a sphere whose radius is about 0.4 of its atom's shortest bond, so a change in that bond at the face changes the value by that alone.", "The cut leaves half of one plane on each side, and a face that ends in a whole plane can have very different values.", "The cut breaks 13.0 Fe–O (1.98 to 2.05 Å) bonds per nm², for the two new faces together.", "With a U, the d or f electrons at a face may have several states, and no other was sought.", "The slab is bare and stoichiometric. A learned potential (PET-OMat) chose its cut and starting positions, from which r²SCAN+U relaxed it, with its middle held. A reconstruction may have been missed.", "The remaining notes are on the crystal's structure and ground state.", "In our tests on oxides, the gap in r²SCAN with a U missed measured ones by 0.5 eV on average, and was about as often too wide as too narrow.", "r²SCAN+U can choose the wrong magnetic order, or give one to a crystal that really has none."], "caution": "Some of these results are doubtful; see the notes after them.", "structure": {"cell": {"a": 5.606, "b": 8.255, "c": 6.191}, "sites": [["Fe", "4a", 0, 0, 0], ["V", "4c", 0, 0.3573, 0.25], ["O", "8f", 0, 0.2382, 0.0341], ["O", "8g", 0.2363, 0.977, 0.25]], "relaxed_in": "r²SCAN+U (U = 2.5 eV on Fe and 1 eV on V)", "starting_structure": "a measured one from the Crystallography Open Database", "slab": {"atoms": 144, "thickness_A": 18.6, "surface_cell": {"a": 8.25, "b": 11.21, "gamma": 90.0}}}, "values": {"surface_energy_J_per_m2": 0.81, "ionisation_energy_eV": 7.46, "electron_affinity_eV": 5.04, "gap_at_face_eV": 2.42, "tensile_surface_stress_averaged_over_directions_N_per_m": 0.0, "outer_atoms_move_out_from_slab_middle_A": {"Fe": -0.14}, "moment_within_spheres_of_topmost_atoms_μB": {"Fe": 3.74}, "their_moment_within_spheres_in_the_crystal_μB": {"Fe": 3.99}}, "ground_state": {"method": "r²SCAN+U", "program": "dft", "energy_above_hull_meV_per_atom": 4, "magnetic_order": "antiferromagnetic"}, "notes_on_the_results": {"notes": ["Relaxing moves O atoms by up to 1.3 Å, so the values are of a face that has rearranged, and may no longer end as it was cut.", "A calculation of the band edges in HSE06 failed.", "The surface stress isn't converged with thickness: a thinner slab gives -0.4 N/m."]}, "run_times": {"this_property": ["The learned potential PET-OMat, first guess at the structure, which DFT may not use (24 atoms): 10 s on 4 vCPUs (AMD EPYC).", "The learned potential PET-OMat, screening and relaxations of candidate slabs, 4 runs: from 2.4 min (at most 96 atoms, 1 face) to 6.6 min (at most 200 atoms, 4 faces) on 16 vCPUs (Intel Xeon), summing to 18 min.", "r²SCAN+U relaxation in a fixed cell, 6 runs (spin-polarised, cell with vacuum): from 38 s (48 atoms, 9 k-points, 5 steps) to 6.0 min (144 atoms, 4 k-points, 6 steps) on 16 vCPUs (AMD EPYC), summing to 17 min.", "r²SCAN+U single point, 10 runs (spin-polarised): from 18 s (48 atoms, 24 k-points) to 3.9 min (144 atoms, 6 k-points, cell with vacuum) on 16 vCPUs (AMD EPYC), summing to 14 min.", "r²SCAN+U single point, 2 runs (24 atoms, spin-polarised): 35 s (40 k-points) and 35 s (48 k-points) on 4 vCPUs (AMD EPYC).", "r²SCAN+U single point with band energies, 3 runs (spin-polarised, cell with vacuum): from 2.6 min (72 atoms, 16 k-points, bands at 22 k-points) to 9.5 min (144 atoms, 6 k-points, bands at 14 k-points) on 16 vCPUs (AMD EPYC), summing to 17 min.", "r²SCAN+U single point with band energies (24 atoms, 36 k-points, bands at 1 k-point, spin-polarised): 19 s on 4 vCPUs (AMD EPYC).", "HSE06 single point with band energies (24 atoms, 36 k-points, bands at 4 k-points, spin-polarised): 58 s on 16 vCPUs (AMD EPYC).", "HSE06 single point (72 atoms, 6 k-points, spin-polarised, cell with vacuum): 57 min on 32 vCPUs (AMD EPYC).", "HSE06 single point (48 atoms, 6 k-points, spin-polarised, cell with vacuum): 36 min on 16 vCPUs (AMD EPYC).", "HSE06 single point, unfinished (96 atoms, 4 k-points, spin-polarised, cell with vacuum): 5.0 h on 32 vCPUs (AMD EPYC).", "Together these used 219 vCPU-hours.", "These runs were for 3 cuts of its faces together."]}}